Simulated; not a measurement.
{"property": "formation energy and charge levels of a defect in a 2D semiconductor or insulator", "host": "monolayer MoS₂ (2H)", "formula": "MoS2", "defect": "the atoms of CN on a site of S", "symbol": "CN_S", "series": ["Groups on a site of S, in monolayer MoS₂, with what is put in changing", "Monolayers with CN on the site of an anion, with the host changing"], "method": "Plane-wave PAW DFT in our DFT code, on a free-standing monolayer that repeats only in its plane, with no symmetry and no vibrations. r²SCAN+rVV10 made 90 rough relaxations in a cell of 48 sites at one k-point, from different sites, remade bonds, random moves and net spins, and from the lowest neutral shapes among 120 relaxations in the learned potential PET-MAD and in another. r²SCAN+rVV10 relaxed the lowest few at each charge in the main cell of 108 sites at Γ, and HSE06, which has no dispersion here, relaxed the lowest few of those, and each charge's shape at the next. r²SCAN+rVV10 also tried HSE06's lowest. rev-vdW-DF2 relaxed only r²SCAN+rVV10's lowest, or failing that HSE06's. Each of these three functionals has its own lattice, which is held. Forces were brought under 0.025 eV/Å. The charges from −2 to +2 were tried. The screened hybrid is a single point on HSE06's structure. It is r²SCAN with a share of exact exchange that follows the sheet's calculated screening, from 6% at short range to 100% at long range. Spin–orbit coupling is only in the values that name it, which are single points with any moment along the normal. Each listed charge's lowest state in the main cell was tested by our DFT code's search for lower electronic states. A charged cell is corrected to a lone defect by our own form of the dielectric-slab correction (after Komsa and others, Phys. Rev. X 4, 031044), with r²SCAN+rVV10's static polarisabilities and the far atoms' potentials.", "lab_check_and_known_error": "This kind missed its lab check for levels, sites and ionisation energies, and passed it for the type of doping. The levels were measured by tunnelling in Mo and W dichalcogenides on substrates, while these sheets are free, and are themselves uncertain by 0.1 to 0.35 eV. With spin–orbit shifts added, HSE06's one-electron levels missed 21 measured depths by 0.30 eV on average (14% of the gap, against a mark of 10%), mostly by being shallower, and ordered 87% of clearly different pairs rightly. Its charge transition levels missed 12 by 0.29 eV (15%), the screened hybrid's by 0.27 (14%), and both ordered only 55% rightly. HSE06 had the measured type of doping in 24 of 26 cases, and the site, shape or spin in 10 of 14, some of them measured on thicker crystals, and two hosts' ionisation energies missed by 3% on average. Before doubtful measurements were set aside those were 25 of 29, 10 of 15 and, for three hosts, 6%. No formation energy was checked against a measurement. In r²SCAN+rVV10, and mostly in Mo and W dichalcogenides, a cell about twice as large moved formation energies and levels by 0.02 eV on average (under 1% of the mean energy or gap), though a shallow carrier's can move by 0.2. In that functional VASP repeated 49 formation energies to 0.02 eV on average (0.7% of their mean size), and 99 levels to under 0.01 eV (0.3% of the gap). In 59 cases from across this kind, a search with three times the starts found an HSE06 state that was over 0.1 eV lower (4% of a typical gap) at 10 of 195 charges, by up to 0.85 eV, though at none in a Mo or W dichalcogenide.", "definitions": "A defect counts as named while its guests stay near their sites and no other atom leaves its own by most of a bond. Other defects of the same atoms, such as swaps, weren't searched in full. Charge transition levels are thermodynamic, between the lowest shapes and spins found at each charge, and include the weakly screened energy of charging a sheet in vacuum. Of the band gaps, only the screened hybrid's and G₀W₀'s have that energy too, so a level just beyond another method's edge (a negative depth) can be inside a free sheet's gap. The screened hybrid's depths can be a few tenths of an eV too large, as its gap is mostly wider than G₀W₀'s and lacks spin–orbit coupling. A substrate or a dielectric would narrow the gap, and make donors and acceptors shallower. A carrier spreads over the cell if its mean weight on the outer half of the atoms is over 60% of that on all. A charge that is only such a carrier isn't counted, and a method that doesn't hold a charge has no value for its levels. A defect that is positive at mid-gap acts as a donor, and one that is negative as an acceptor, while a neutral one may still be a deep trap. There two charges are given where a level lies within 0.1 eV, and a neutral defect's spread carrier counts as given up. The screening length is 2π times the in-plane polarisability. One-electron levels are Kohn–Sham eigenvalues above that method's valence band, aligned by the far atoms with no charge correction. They're among the ten bands on either side of the last filled one, less those that spread over the cell. Without spin or spin–orbit coupling each holds two electrons. HSE06's solid reservoirs have r²SCAN+rVV10's cells, which are scaled to its own minimum unless they hold layers, chains or molecules. In a limit that is rich in one of the host's elements, the monolayer sets the other's, and no further compound is considered. A method in which the monolayer is unstable against its elements has no such limits. Heights count from the bent sheet, and nearest atoms are in Å from the defect's middle, with z along the normal. Moments are Hirshfeld's. A small v is a vacancy.", "notes": ["At the charge +2, r²SCAN+rVV10 didn't hold a further hole at the defect.", "In HSE06 the level to the charge -2 lies well inside the conduction band, and isn't listed."], "host_values": {"lattice_constants_Å": {"HSE06": [3.15], "r²SCAN+rVV10": [3.172], "rev-vdW-DF2": [3.17]}, "bonds_in_HSE06_Å": {"Mo–S": [2.39]}, "band_gap_eV": {"HSE06": 2.22, "screened hybrid": 2.75, "r²SCAN+rVV10": 1.77, "rev-vdW-DF2": 1.73, "r²SCAN+rVV10 with spin–orbit coupling": 1.73, "G₀W₀ from r²SCAN, on HSE06's structure": 2.49}, "valence_band_from_the_vacuum_eV": {"HSE06": -6.38, "screened hybrid": -6.66, "r²SCAN+rVV10": -6.16, "rev-vdW-DF2": -6.16, "r²SCAN+rVV10 with spin–orbit coupling": -6.12}, "static_screening_length_in_r²SCAN+rVV10_Å": 42.2, "formation_energy_eV_per_formula_unit": {"HSE06": -2.92, "r²SCAN+rVV10": -2.78, "rev-vdW-DF2": -2.68}}, "formation_energy_when_neutral_eV": {"from graphite, N₂ gas and α-S": {"HSE06": 3.94, "r²SCAN+rVV10": 3.65, "rev-vdW-DF2": 3.58}, "on the two limits": "They are lower bounds, since a guest's own compounds with the host's elements may form first, which can raise them by several eV.", "Mo-rich, with C from graphite and N from N₂ gas": {"HSE06": 2.48, "r²SCAN+rVV10": 2.26, "rev-vdW-DF2": 2.24}, "S-rich, with C from graphite and N from N₂ gas": {"HSE06": 3.94, "r²SCAN+rVV10": 3.65, "rev-vdW-DF2": 3.58}}, "charge_with_the_Fermi_level_at_mid_gap": {"HSE06": "0", "screened hybrid": "0", "r²SCAN+rVV10": "0", "rev-vdW-DF2": "0"}, "charges_stable_within_the_gap": {"HSE06": [1, 0, -1], "screened hybrid": [1, 0, -1]}, "charge_transition_levels": [{"transition": "(+1/0)", "from_the_vacuum_eV": {"HSE06": -5.49, "screened hybrid": -5.56, "r²SCAN+rVV10": -5.53, "rev-vdW-DF2": -5.54, "r²SCAN+rVV10 with spin–orbit coupling": -5.53}, "above_the_valence_band_eV": {"HSE06": 0.89, "screened hybrid": 1.1, "r²SCAN+rVV10": 0.63, "rev-vdW-DF2": 0.62, "r²SCAN+rVV10 with spin–orbit coupling": 0.6}, "below_the_conduction_band_eV": {"HSE06": 1.33, "screened hybrid": 1.65, "r²SCAN+rVV10": 1.13, "rev-vdW-DF2": 1.11, "r²SCAN+rVV10 with spin–orbit coupling": 1.13}}, {"transition": "(0/-1)", "from_the_vacuum_eV": {"HSE06": -4.55, "screened hybrid": -4.59, "r²SCAN+rVV10": -4.58, "rev-vdW-DF2": -4.55, "r²SCAN+rVV10 with spin–orbit coupling": -4.58}, "above_the_valence_band_eV": {"HSE06": 1.82, "screened hybrid": 2.07, "r²SCAN+rVV10": 1.58, "rev-vdW-DF2": 1.61, "r²SCAN+rVV10 with spin–orbit coupling": 1.55}, "below_the_conduction_band_eV": {"HSE06": 0.4, "screened hybrid": 0.69, "r²SCAN+rVV10": 0.19, "rev-vdW-DF2": 0.12, "r²SCAN+rVV10 with spin–orbit coupling": 0.18}}], "agreement_of_the_methods": "HSE06, r²SCAN+rVV10 and rev-vdW-DF2 agree on the sign of the formation energy from the elements, and span 0.36 eV, or 9% of the largest. HSE06, screened hybrid, r²SCAN+rVV10 and rev-vdW-DF2 agree on its charge at mid-gap. From the vacuum, the 4 functionals' (+1/0) levels span 0.07 eV, or 3% of HSE06's gap. From the vacuum, the 4 functionals' (0/-1) levels span 0.04 eV, or 2% of HSE06's gap.", "states": [{"charge": 1, "method": "HSE06", "net_spin_μB": 0, "structure": "One C lies 0.29 Å inwards and 0.42 Å sideways from a site of S, with 1 N at 1.19 Å and 3 Mo at 1.99 and 2.39 (×2) Å. One N lies 0.30 Å outwards and 0.60 Å sideways from a site of S, with 1 C at 1.19 Å and 2 Mo at 2.40 Å.", "Bader_charges_e": ["C +0.51", "N -1.29"], "one_electron_levels_in_the_gap_eV": {"HSE06": ["2.22: empty, 56% on Mo, 32% on S, 9% on N"], "r²SCAN+rVV10 with spin–orbit coupling": ["1.57 (×2): empty", "1.66 (×2): empty", "1.72 (×2): empty"]}, "charge_correction_eV": 0.75, "nearest_atoms": ["C 0.44 0.26 1.29", "N -0.44 -0.26 1.90", "Mo 1.74 1.00 -0.03", "Mo 0.04 -1.78 0.11", "Mo -1.52 0.92 0.11", "S -3.16 0.03 1.59", "S -1.55 -2.75 1.59", "S 0.06 0.03 -1.46", "S 3.28 0.07 1.55", "S 1.70 2.81 1.55", "S -1.49 2.78 1.61", "S 1.66 -2.68 1.61", "Mo -3.09 -1.78 0.03", "Mo 3.22 -1.76 0.03", "Mo 0.08 3.67 0.03"]}, {"charge": 0, "method": "HSE06", "net_spin_μB": 1, "structure": "One C lies 0.28 Å inwards and 0.15 Å sideways from a site of S, with 1 N at 1.21 Å and 3 Mo at 2.19 (×2) and 2.29 Å. One N lies 0.68 Å outwards and 0.58 Å sideways from a site of S, with 1 C at 1.21 Å and 1 Mo at 2.48 Å.", "largest_moments_μB": ["N 0.38", "Mo 0.31", "Mo 0.31", "Mo -0.07"], "Bader_charges_e": ["C +0.29", "N -1.09"], "one_electron_levels_in_the_gap_eV": {"HSE06": ["0.53: up, filled, 46% on Mo, 23% on S, 22% on N, 9% on C", "2.14: down, empty, 50% on Mo, 23% on N, 22% on S, 5% on C"], "r²SCAN+rVV10 with spin–orbit coupling": ["0.57: filled", "1.54: empty", "1.70: empty"]}, "nearest_atoms": ["C 0.32 -0.18 1.27", "N -0.32 0.18 2.23", "Mo 1.77 0.80 -0.05", "Mo 0.19 -1.93 -0.05", "Mo -1.38 0.80 0.08", "S -3.00 -0.12 1.57", "S -1.39 2.66 1.57", "S 0.16 -0.09 -1.56", "S 3.32 -0.11 1.52", "S 1.76 -2.82 1.52", "S 1.76 2.59 1.54", "S -1.36 -2.82 1.54"]}, {"charge": -1, "method": "HSE06", "net_spin_μB": 2, "structure": "One C lies 0.21 Å inwards from a site of S, with 1 N at 1.21 Å and 3 Mo at 2.27 Å. One N lies 0.99 Å outwards from a site of S, with 1 C at 1.21 Å.", "largest_moments_μB": ["N 0.68", "Mo 0.48", "Mo 0.48", "Mo 0.48", "Mo -0.08", "Mo -0.08", "Mo -0.08"], "Bader_charges_e": ["C +0.23", "N -1.06"], "one_electron_levels_in_the_gap_eV": {"HSE06": ["0.85 (×2): up, filled, 51% on Mo, 22% on S, 20% on N, 7% on C", "0.05: down, filled, 59% on Mo, 40% on S"], "r²SCAN+rVV10 with spin–orbit coupling": ["0.07: filled", "0.92 (×2): filled"]}, "charge_correction_eV": 0.82, "nearest_atoms": ["C 0.00 0.00 1.30", "N 0.00 0.00 2.51", "Mo 0.00 -1.81 -0.06", "Mo -1.57 0.90 -0.06", "Mo 1.57 0.90 -0.06", "S 0.00 0.00 -1.62", "S -1.56 2.70 1.52", "S 1.56 -2.70 1.52", "S 3.12 0.00 1.52", "S 1.56 2.70 1.52", "S -3.12 0.00 1.52", "S -1.56 -2.70 1.52"], "next_states_found": [{"higher_by_eV": {"HSE06": 0.22}, "net_spin_μB": 0, "structure": "One C lies 0.15 Å inwards and 0.13 Å sideways from a site of S, with 1 N at 1.19 Å and 3 Mo at 2.19, 2.35 and 2.39 Å. One N lies 1.02 Å outwards and 0.09 Å sideways from a site of S, with 1 C at 1.19 Å. Its moments are opposed (a broken-symmetry state), so this isn't a true gap between multiplets."}, {"higher_by_eV": {"HSE06": 0.36}, "net_spin_μB": 0, "structure": "One C lies 0.25 Å inwards and 0.11 Å sideways from a site of S, with 1 N at 1.21 Å and 3 Mo at 2.24 (×2) and 2.26 Å. One N lies 0.77 Å outwards and 0.53 Å sideways from a site of S, with 1 C at 1.21 Å and 1 Mo at 2.58 Å."}]}], "lowest_neutral_shapes_of_the_search": [{"method": "r²SCAN+rVV10, roughly, in the small cell", "above_the_lowest_eV": 0.0, "net_spin_μB": 1, "structure": "One C lies 0.29 Å inwards and 0.15 Å sideways from a site of S, with 1 N at 1.21 Å and 3 Mo at 2.20 (×2) and 2.30 Å. One N lies 0.68 Å outwards and 0.57 Å sideways from a site of S, with 1 C at 1.21 Å and 1 Mo at 2.50 Å."}, {"method": "r²SCAN+rVV10, roughly, in the small cell", "above_the_lowest_eV": 0.64, "net_spin_μB": 1, "structure": "One C lies 0.83 Å outwards and 0.42 Å sideways from a site of S, with 1 N at 1.22 Å and 1 Mo at 2.74 Å. From it, that site's other neighbours are 2 Mo at 3.20 Å. One N lies 0.29 Å inwards and 0.06 Å sideways from a site of S, with 1 C at 1.22 Å and 3 Mo at 2.22 and 2.24 (×2) Å."}], "run_times": ["r²SCAN+rVV10 single point in our DFT code (48 atoms): 16 s on 4 vCPUs (AMD EPYC).", "r²SCAN+rVV10 rough relaxations of the search, up to eight in turn, in our DFT code, 20 runs (49 atoms): 84 to 1,007 s each on 4 vCPUs (AMD EPYC, Intel Xeon).", "relaxations with a learned potential, and not DFT (49 atoms): 5 s on one shared H100.", "relaxations with the learned potential PET-MAD, and not DFT (49 atoms): 147 s on 16 vCPUs (AMD EPYC).", "r²SCAN+rVV10 single point in our DFT code, 5 runs (108 to 109 atoms): 28 to 98 s each on 16 vCPUs (AMD EPYC, Intel Xeon).", "r²SCAN+rVV10 relaxation in our DFT code, 8 runs (109 atoms): 70 to 419 s each on 16 vCPUs (AMD EPYC, Intel Xeon).", "HSE06 single point in our DFT code (108 atoms): 13 s on one H200.", "HSE06 relaxation in our DFT code, 11 runs (109 atoms): 13 to 45 s each on one H200.", "HSE06 search for a lower electronic state in our DFT code, 4 runs (109 atoms): 35 to 50 s each on one H200.", "r²SCAN+rVV10 search for a lower electronic state in our DFT code, 3 runs (109 atoms): 270 to 423 s each on 16 vCPUs (AMD EPYC, Intel Xeon).", "screened hybrid single point in our DFT code (108 atoms): 24 s on one H200.", "screened hybrid single point with a search for a lower electronic state in our DFT code, 4 runs (109 atoms): 40 to 266 s each on one H200.", "rev-vdW-DF2 single point in our DFT code (108 atoms): 30 s on 16 vCPUs (AMD EPYC).", "rev-vdW-DF2 relaxation with a search for a lower electronic state in our DFT code, 4 runs (109 atoms): 82 to 241 s each on 16 vCPUs (AMD EPYC, Intel Xeon).", "r²SCAN+rVV10 spin–orbit single point in our DFT code (108 atoms): 11 s on one H200.", "r²SCAN+rVV10 spin–orbit single point with a search for a lower electronic state in our DFT code, 3 runs (109 atoms): 16 to 34 s each on one H200."]}